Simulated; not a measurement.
{"formula": "NiGaGe", "space_group": "R-3m", "property": "optical response and colour of a metal", "method": {"name": "r²SCAN", "program": "dft", "known_error": "In our tests on 21 metals, its reflectance near 633 nm missed the measured one by 4 percentage points in the median, but by 19 to 28 in copper, TiN and AuAl₂, and in an earlier test by 38 in VN."}, "notes": ["The spectrum is that of independent particles, without local fields or spin–orbit coupling. The free electrons' damping isn't calculated, but taken as 0.1 eV. The transitions between bands are smeared by 0.1 eV, and their lifetimes, which would smooth peaks and dips, are left out.", "A reflectance is a flat surface's at normal incidence, and the colour is that of its mirror reflection in daylight. They and ε are means over polarisations. The film is free-standing and has that mean ε, and the sunlight is AM1.5G. The sphere is far smaller than the wavelength, and a value for a range is a mean over photon energy. The dip is the lowest clear local minimum from 390 to 750 nm, and its place is only rough.", "The lowest plasmon is taken as the first energy at which ε₁ rises through zero with an ε₂ under 2, or under 5 if that zero is sharp. The strongest peak of energy loss can lie far higher. Over 8 eV ε₁ often grazes zero, so the plasmon can be many eV wide, and another zero could have counted. Its energy hasn't been tested against measurement."], "caution": "The crystal's structure or ground state is in some doubt; see the notes after the results.", "values": {"unscreened_plasma_energy_of_free_electrons_eV": 7.09, "least_unscreened_plasma_energy_over_polarisations_eV": 6.86, "polarisation_of_plasmon_and_onset": "none, as they are those of the mean ε", "lowest_plasmon_eV": 16.86, "interband_onset_eV": null, "reflectance_percent": {"450 nm": 66, "550 nm": 48, "633 nm": 42, "650 nm": 44}, "permittivity_at_633_nm": {"ε1": 2.1, "ε2": 12}, "dip_in_reflectance": {"wavelength_nm": 620, "reflectance_percent": 41}, "interband_ε2": {"0.5 eV": 65, "0.75 eV": 25, "1 eV": 14, "1.25 eV": 11, "1.5 eV": 10, "2 eV": 11, "3 eV": 15, "5 eV": 10}, "colour_CIELAB": {"L*": 75, "a*": -2, "b*": -16, "C*": 16}, "sunlight_absorbed_by_an_opaque_piece_percent": 34, "daylight_through_a_10_nm_film_percent": 24, "width_of_hyperbolic_range_eV": 0.0, "absorption_of_a_small_sphere_in_water_um2_per_um3": {"400 to 700 nm": 12, "700 to 1350 nm": 6.5}, "mean_interband_ε2_from_800_to_2500_nm": 20}, "structure": {"cell": {"a": 3.986, "c": 19.444}, "sites": [["Ni", "6c", 0, 0, 0.2466], ["Ga", "6c", 0, 0, 0.3731], ["Ge", "6c", 0, 0, 0.1217]], "relaxed_in": "r²SCAN", "starting_structure": "a calculated one from the Alexandria database"}, "ground_state": {"method": "r²SCAN", "program": "dft", "energy_above_hull_meV_per_atom": 40, "magnetic_order": "none"}, "notes_on_the_results": {"notes": ["The free electrons' plasma energy is 7.09 eV (7.2 across c and 6.9 along c). The mean ε₁ first rises through zero at 1.89 eV, but with an ε₂ of 12 that is too damped to count as a plasmon. The lowest zero that is sharp, or has little loss, is the plasmon at 16.86 eV.", "Up to 8 eV, the mean ε₂ of the transitions between bands has local peaks of 31 at 2.5 eV and 12 at 4.0 eV. It is already over 1 at 0.3 eV, the lowest energy that is looked at, so no onset is given. A clear window, in which it stays under 1 just above the plasmon, is looked for only where the plasmon lies under 5 eV.", "Between 0.5 and 5 eV, a small sphere of it in water absorbs with its most prominent peak at 3.50 eV, where its cross-section for each volume is 42 μm² per μm³ and ε is −3.1 + 8.8i. By 5 eV that cross-section has risen further, to 52. The sphere's plasmon needs ε₁ near −3.5 and a small ε₂.", "From 3.89 eV to 3.96 eV, ε₁ is negative for one polarisation and positive for another. But to count as hyperbolic it has to be larger in size than ε₂ in both, and no such range is 0.05 eV wide. Within that stretch it comes nearest at 3.92 eV, where ε is 0.08 + 11i across c and −1.3 + 12i along c.", "The remaining notes are on the crystal's structure and ground state.", "Another structure of this formula, one from OQMD in space group F-43m, lies 10 meV per atom below the crystal."]}, "run_times": {"this_property": ["r²SCAN single point with independent-particle optics (6 atoms, 864 k-points, 84 bands, k·p interpolation between the k-points): 1.8 min on 4 vCPUs (AMD EPYC)."]}}